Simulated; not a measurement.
{"film": "amorphous In–Ga–Zn oxide (In:Ga:Zn = 1:3:2)", "defect": "none", "method": "Plane-wave PAW DFT in VASP 6.6.1, with the potentials In_d, Ga_d_GW, Zn, O and H, at 450 eV, in a periodic amorphous cell of about 72 metal atoms, made self-consistent at the one k-point (¼, ¼, ¼). Each run begins with a rough one in PBEsol, which in a charged cell gives a BRMIX warning, as it starts from neutral atoms. Every run is a single point at a structure that r²SCAN relaxed in our DFT code, in a cell that a learned potential had quenched. The O K edge is the absorption of X-rays by one O's 1s electron, in the dipole approximation, as the mean of three polarisations. The cell is made self-consistent, without spin, with a whole 1s electron or half of one taken from that O and from the cell, in the meta-GGA r²SCAN or LAK. With that density held, the empty levels are found at four special k-points. A line's energy is its level, plus the cost in total energy of the whole hole in the same functional, plus one constant for each method, which puts crystalline ZnO's highest peak at 537.6 eV, the median of seven published spectra, which span 1.1 eV. Lines are Gaussians, 1 eV wide at half height, and there are no vibrations or excitations of a second electron. Everything is for 528 to 548 eV. The edge is where the cross-section first reaches 0.25 Mb, the mean energy is weighted by it, and a peak is a maximum that stands out by 3% of the highest. An initial-state shift is the depth of r²SCAN's 1s level with no hole, less the mean in the perfect cell. The O were drawn at random. In, Ga and Zn count as bonded to O within 2.65, 2.35 and 2.5 Å, and to H within 2.45, 2.2 and 2.25, and H to O within 1.3.", "film's_making": "The film is modelled by 8 cubic, periodic and stoichiometric cells of 168 atoms, with no surface and no hydrogen of their own. A learned potential cooled each from a melt, at 10 K/ps from 1,900 to 700 K, at no pressure. r²SCAN relaxed the cells to zero pressure, though a cube keeps a shear stress of about 1 GPa, and aged them: it put a vacancy (neutral, and +2) or a proton at each O, or a hydride beside each metal atom, relaxed, undid that and relaxed again, and kept any form that was over 0.04 eV lower with no O–O or metal–metal bond. A wider search can still find lower ones. A sputtered or ALD film isn't made so, and its structure may differ.", "known_errors": "At three sites in r²SCAN with a whole hole, a 3×3×3 mesh in place of the four k-points changed the cross-section by 1% on average, and moved the edge and peaks by at most 0.1 eV, though a faint peak can come or go. No larger cell was tried, and no second code has repeated a spectrum.", "lab_check": "Six measured peaks of crystalline β-Ga₂O₃, In₂O₃ and Mg(OH)₂ were compared with our nearest ones. On the scale that we had fixed beforehand, from the highest peaks of ZnO and MgO, r²SCAN's with a whole hole were 1.0 eV off on average, or 30% of the peaks' spacing, which misses our bar of 15%. That matched different peaks of MgO, so after seeing the spectra we set the scale here on ZnO alone. On it the miss is 0.5 eV (15%) with a whole hole in either functional, which is no fresh test. Half a hole does as well on the oxides, but gives no separate first peak in the hydroxide. The heights weren't checked, and we found no measured spectrum of a film like these or of a defect.", "series": "O K edges: perfect cells of amorphous In–Ga–Zn oxide (In:Ga:Zn = 1:3:2)", "cell": {"name": "cell 5", "atoms": "In12 Ga36 Zn24 O96", "side_Å": 12.89, "film's_density_g/cm³": 5.48}, "atoms": [{"O": "atom 116", "neighbours_(and_how_many_O_each_metal_has)": "Ga at 1.83 Å (4 O), Zn at 1.95 Å (4 O), Zn at 1.95 Å (4 O)", "initial-state_shift_in_r²SCAN_eV": -0.38, "cross-section_in_Mb_at_every_0.5_eV_from_528_eV": {"r²SCAN, whole hole": "0.00 0.00 0.00 0.00 0.00 0.01 0.04 0.10 0.23 0.41 0.68 0.86 0.93 0.99 0.91 0.84 0.84 0.88 0.89 0.94 0.86 0.64 0.53 0.51 0.45 0.39 0.38 0.36 0.33 0.32 0.35 0.43 0.49 0.51 0.49 0.43 0.39 0.40 0.40 0.39 0.39"}, "peaks_in_eV_(and_Mb)": {"r²SCAN, whole hole": "534.5 (0.99), 537.6 (0.94), 544.5 (0.51)", "r²SCAN, half a hole": "534.9 (0.98), 537.5 (1.23), 544.4 (0.59)", "LAK, whole hole": "534.3 (0.97), 537.5 (0.93), 544.4 (0.48)"}, "edge_eV": {"r²SCAN, whole hole": 532.08, "r²SCAN, half a hole": 532.05, "LAK, whole hole": 532.0}, "mean_energy_eV": {"r²SCAN, whole hole": 538.71, "r²SCAN, half a hole": 539.04, "LAK, whole hole": 538.67}}, {"O": "atom 162", "neighbours_(and_how_many_O_each_metal_has)": "Ga at 1.82 Å (4 O), Ga at 1.92 Å (4 O), Zn at 1.99 Å (4 O)", "initial-state_shift_in_r²SCAN_eV": -0.52, "cross-section_in_Mb_at_every_0.5_eV_from_528_eV": {"r²SCAN, whole hole": "0.00 0.00 0.00 0.00 0.00 0.00 0.02 0.06 0.15 0.29 0.49 0.80 1.09 1.05 0.87 0.77 0.74 0.75 0.77 0.82 0.87 0.82 0.76 0.68 0.57 0.53 0.55 0.57 0.51 0.44 0.40 0.36 0.32 0.32 0.35 0.37 0.36 0.38 0.40 0.42 0.45"}, "peaks_in_eV_(and_Mb)": {"r²SCAN, whole hole": "534.2 (1.11), 538.0 (0.87), 541.4 (0.57)", "r²SCAN, half a hole": "534.5 (0.95), 538.0 (1.06), 541.3 (0.73)", "LAK, whole hole": "534.1 (1.06), 537.9 (0.83), 541.4 (0.55)"}, "edge_eV": {"r²SCAN, whole hole": 532.37, "r²SCAN, half a hole": 532.49, "LAK, whole hole": 532.27}, "mean_energy_eV": {"r²SCAN, whole hole": 538.85, "r²SCAN, half a hole": 539.27, "LAK, whole hole": 538.83}}, {"O": "atom 91", "neighbours_(and_how_many_O_each_metal_has)": "Ga at 1.92 Å (4 O), Ga at 1.99 Å (4 O), Ga at 2.07 Å (5 O), Zn at 2.16 Å (4 O)", "initial-state_shift_in_r²SCAN_eV": 0.73, "cross-section_in_Mb_at_every_0.5_eV_from_528_eV": {"r²SCAN, whole hole": "0.00 0.00 0.00 0.00 0.00 0.00 0.00 0.01 0.04 0.12 0.29 0.66 1.20 1.45 1.33 1.05 0.81 0.81 1.01 1.12 1.01 0.87 0.68 0.57 0.56 0.52 0.44 0.43 0.45 0.42 0.34 0.27 0.26 0.29 0.32 0.31 0.30 0.31 0.31 0.28 0.29"}, "peaks_in_eV_(and_Mb)": {"r²SCAN, whole hole": "534.5 (1.45), 537.4 (1.12), 545.1 (0.32)", "r²SCAN, half a hole": "534.8 (1.29), 538.0 (1.30)", "LAK, whole hole": "534.5 (1.35), 537.3 (1.04)"}, "edge_eV": {"r²SCAN, whole hole": 532.91, "r²SCAN, half a hole": 532.98, "LAK, whole hole": 532.82}, "mean_energy_eV": {"r²SCAN, whole hole": 538.41, "r²SCAN, half a hole": 538.84, "LAK, whole hole": 538.4}}, {"O": "atom 144", "neighbours_(and_how_many_O_each_metal_has)": "Ga at 1.86 Å (4 O), Zn at 1.94 Å (4 O), In at 2.14 Å (5 O)", "initial-state_shift_in_r²SCAN_eV": -0.23, "cross-section_in_Mb_at_every_0.5_eV_from_528_eV": {"r²SCAN, whole hole": "0.00 0.00 0.00 0.00 0.00 0.01 0.03 0.09 0.24 0.52 0.84 0.96 0.92 0.90 0.91 0.91 0.83 0.81 0.78 0.81 0.85 0.76 0.59 0.49 0.43 0.41 0.42 0.40 0.37 0.35 0.34 0.36 0.39 0.37 0.35 0.35 0.37 0.37 0.35 0.33 0.32"}, "peaks_in_eV_(and_Mb)": {"r²SCAN, whole hole": "533.5 (0.96), 538.0 (0.85), 544.0 (0.39)", "r²SCAN, half a hole": "535.3 (0.99), 537.8 (1.16), 543.6 (0.47)", "LAK, whole hole": "533.4 (0.95), 538.0 (0.81), 543.9 (0.39), 546.2 (0.37)"}, "edge_eV": {"r²SCAN, whole hole": 532.02, "r²SCAN, half a hole": 531.93, "LAK, whole hole": 531.93}, "mean_energy_eV": {"r²SCAN, whole hole": 538.4, "r²SCAN, half a hole": 538.73, "LAK, whole hole": 538.32}}, {"O": "atom 152", "neighbours_(and_how_many_O_each_metal_has)": "Zn at 1.99 Å (4 O), Zn at 2.03 Å (4 O), Zn at 2.05 Å (4 O), In at 2.11 Å (5 O)", "initial-state_shift_in_r²SCAN_eV": -0.09, "cross-section_in_Mb_at_every_0.5_eV_from_528_eV": {"r²SCAN, whole hole": "0.00 0.00 0.00 0.00 0.00 0.03 0.10 0.19 0.34 0.55 0.79 0.91 0.91 0.83 0.76 0.73 0.77 0.89 0.91 0.78 0.69 0.69 0.64 0.57 0.55 0.54 0.52 0.46 0.39 0.35 0.34 0.38 0.42 0.38 0.33 0.32 0.31 0.32 0.34 0.35 0.36"}, "peaks_in_eV_(and_Mb)": {"r²SCAN, whole hole": "533.7 (0.92), 536.8 (0.93), 544.0 (0.42)", "r²SCAN, half a hole": "533.9 (0.86), 536.6 (1.09), 543.7 (0.51)", "LAK, whole hole": "533.5 (0.88), 536.6 (0.89), 543.9 (0.43)"}, "edge_eV": {"r²SCAN, whole hole": 531.73, "r²SCAN, half a hole": 531.54, "LAK, whole hole": 531.62}, "mean_energy_eV": {"r²SCAN, whole hole": 538.41, "r²SCAN, half a hole": 538.65, "LAK, whole hole": 538.34}}, {"O": "atom 157", "neighbours_(and_how_many_O_each_metal_has)": "Zn at 1.91 Å (4 O), Zn at 1.93 Å (4 O), Zn at 2.01 Å (4 O), Ga at 2.23 Å (5 O)", "initial-state_shift_in_r²SCAN_eV": -0.32, "cross-section_in_Mb_at_every_0.5_eV_from_528_eV": {"r²SCAN, whole hole": "0.00 0.00 0.00 0.00 0.00 0.01 0.04 0.12 0.28 0.48 0.69 0.92 1.18 1.31 1.07 0.73 0.57 0.49 0.42 0.42 0.46 0.57 0.65 0.67 0.74 0.75 0.67 0.57 0.51 0.50 0.50 0.49 0.44 0.36 0.36 0.38 0.37 0.40 0.42 0.41 0.39"}, "peaks_in_eV_(and_Mb)": {"r²SCAN, whole hole": "534.4 (1.31), 540.3 (0.76)", "r²SCAN, half a hole": "534.6 (1.46), 540.1 (0.89)", "LAK, whole hole": "534.2 (1.27), 540.1 (0.74)"}, "edge_eV": {"r²SCAN, whole hole": 531.92, "r²SCAN, half a hole": 531.77, "LAK, whole hole": 531.76}, "mean_energy_eV": {"r²SCAN, whole hole": 538.81, "r²SCAN, half a hole": 539.05, "LAK, whole hole": 538.72}}, {"O": "atom 102", "neighbours_(and_how_many_O_each_metal_has)": "Ga at 1.82 Å (4 O), Ga at 1.83 Å (4 O), Zn at 1.97 Å (4 O)", "initial-state_shift_in_r²SCAN_eV": 0.1, "cross-section_in_Mb_at_every_0.5_eV_from_528_eV": {"r²SCAN, whole hole": "0.00 0.00 0.00 0.00 0.00 0.00 0.00 0.01 0.05 0.12 0.23 0.45 0.75 1.00 1.15 1.29 1.29 1.16 1.17 1.00 0.72 0.64 0.63 0.58 0.51 0.47 0.42 0.34 0.29 0.28 0.30 0.31 0.30 0.31 0.38 0.44 0.46 0.45 0.42 0.37 0.36"}, "peaks_in_eV_(and_Mb)": {"r²SCAN, whole hole": "535.7 (1.33), 545.9 (0.46)", "r²SCAN, half a hole": "537.0 (1.63), 546.2 (0.52)", "LAK, whole hole": "535.6 (1.31), 545.9 (0.45)"}, "edge_eV": {"r²SCAN, whole hole": 533.06, "r²SCAN, half a hole": 533.17, "LAK, whole hole": 532.99}, "mean_energy_eV": {"r²SCAN, whole hole": 538.82, "r²SCAN, half a hole": 539.27, "LAK, whole hole": 538.77}}, {"O": "atom 95", "neighbours_(and_how_many_O_each_metal_has)": "Ga at 1.83 Å (4 O), Ga at 1.88 Å (4 O), Zn at 2.02 Å (4 O)", "initial-state_shift_in_r²SCAN_eV": -0.26, "cross-section_in_Mb_at_every_0.5_eV_from_528_eV": {"r²SCAN, whole hole": "0.00 0.00 0.00 0.00 0.00 0.00 0.01 0.05 0.12 0.22 0.41 0.67 0.95 1.15 1.09 0.96 0.91 0.93 0.96 0.93 0.87 0.79 0.70 0.57 0.46 0.39 0.33 0.32 0.30 0.28 0.32 0.40 0.41 0.36 0.35 0.39 0.43 0.45 0.45 0.43 0.42"}, "peaks_in_eV_(and_Mb)": {"r²SCAN, whole hole": "534.6 (1.16), 537.0 (0.96), 543.7 (0.42)", "r²SCAN, half a hole": "537.7 (1.19), 543.4 (0.50)", "LAK, whole hole": "534.5 (1.15), 536.9 (0.97), 543.7 (0.40), 546.6 (0.45)"}, "edge_eV": {"r²SCAN, whole hole": 532.61, "r²SCAN, half a hole": 532.7, "LAK, whole hole": 532.53}, "mean_energy_eV": {"r²SCAN, whole hole": 538.79, "r²SCAN, half a hole": 539.15, "LAK, whole hole": 538.74}}], "mean_spectrum_of_those_atoms": {"cross-section_in_Mb_at_every_0.5_eV_from_528_eV": {"r²SCAN, whole hole": "0.00 0.00 0.00 0.00 0.00 0.01 0.03 0.08 0.18 0.34 0.55 0.78 0.99 1.08 1.01 0.91 0.84 0.84 0.87 0.85 0.79 0.72 0.65 0.58 0.53 0.50 0.47 0.43 0.40 0.37 0.36 0.38 0.38 0.36 0.37 0.37 0.37 0.39 0.39 0.37 0.37", "r²SCAN, half a hole": "0.00 0.00 0.00 0.00 0.01 0.02 0.05 0.11 0.20 0.32 0.46 0.62 0.82 0.98 1.00 0.96 0.96 0.99 1.05 1.07 1.04 0.95 0.86 0.78 0.72 0.66 0.61 0.56 0.50 0.48 0.48 0.47 0.45 0.44 0.44 0.43 0.44 0.44 0.43 0.42 0.43", "LAK, whole hole": "0.00 0.00 0.00 0.00 0.00 0.01 0.04 0.10 0.21 0.38 0.59 0.80 0.99 1.04 0.95 0.87 0.82 0.82 0.84 0.81 0.75 0.68 0.61 0.56 0.52 0.47 0.44 0.41 0.38 0.36 0.36 0.38 0.37 0.35 0.36 0.36 0.37 0.38 0.38 0.37 0.37"}, "peaks_in_eV_(and_Mb)": {"r²SCAN, whole hole": "534.5 (1.08), 537.1 (0.87)", "r²SCAN, half a hole": "534.8 (1.01), 537.4 (1.07)", "LAK, whole hole": "534.4 (1.04)"}, "edge_eV": {"r²SCAN, whole hole": 532.25, "r²SCAN, half a hole": 532.22, "LAK, whole hole": 532.13}, "mean_energy_eV": {"r²SCAN, whole hole": 538.65, "r²SCAN, half a hole": 539.0, "LAK, whole hole": 538.6}}, "run_times": ["r²SCAN ground state, with core levels and field gradients, in VASP (168 atoms): 504 s on 16 vCPUs (Intel Xeon).", "r²SCAN single point with a core hole, and its absorption at that density, in VASP, 8 runs (168 atoms): 1,808 to 7,698 s each on 16 vCPUs (AMD EPYC, Intel Xeon).", "r²SCAN single point with half a core hole, and its absorption at that density, in VASP, 8 runs (168 atoms): 1,510 to 3,400 s each on 16 vCPUs (AMD EPYC, Intel Xeon).", "LAK single point with a core hole, and its absorption at that density, in VASP, 8 runs (168 atoms): 2,571 to 3,620 s each on 16 vCPUs (AMD EPYC, Intel Xeon).", "LAK ground state, with core levels and field gradients, in VASP (168 atoms): 1,014 s on 16 vCPUs (Intel Xeon)."]}